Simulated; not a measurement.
{"step": "CH3C(CH3)N* → CH3C(CH2)N* + H*", "face": "NiSi₂(111)", "about": "Part of a network of reactions for the thermal atomic layer deposition of NiSi2 on itself. The slab was cut from the crystal at rev-vdW-DF2's lattice (a = 5.437 Å), and is 10.9 Å thick, with its lowest 50% of atoms held and Si outermost. In rev-vdW-DF2 it had the lowest surface energy of 18 endings of 9 low-index faces that aren't polar, each in its smallest cell, at chemical potentials midway between those of the film's equilibria with its two neighbouring solids. In rev-vdW-DF2's tests of this slab with Cl, CO and an adatom, a finer k-mesh than the energies' moved an energy of adsorption by up to 0.02 eV (2.5%), a wider cell (where the site was the same) by 0.009 eV (1.1%), and more held layers by 0.01 eV (1.2%), where the percentages are of those energies' mean size.", "method": "Plane-wave PAW DFT in our DFT code. rev-vdW-DF2 made the structures and vibrations, from starts that learned potentials proposed, and r²SCAN+rVV10, optB88-vdW and RPBE are single points on those structures. optB88-vdW is close kin to rev-vdW-DF2, so their agreement shows little, and RPBE has no dispersion, so it binds large fragments too weakly. A star marks what is adsorbed. Each fragment is alone in its cell on a clean face, where a film that grows is crowded and rough. Energies are electronic, with no zero-point energy unless they say so. The slab is Ni36Si72, with its lowest 54 atoms held, in a cell of 1.15 nm² by 30 Å, with a dipole correction. Its k-mesh is 2×2 shifted for structures and 3×3 shifted for energies, which are extrapolated from a Gaussian smearing of 0.2 eV. Each energy had a search for lower electronic states. rev-vdW-DF2's also tested for a magnet, and the other methods have spin only where it found one. Wavenumbers are with the slab held still, so by the reduced mass the stretch of a bond to one of its atoms is too low, by up to about half where that atom is much the lighter. Reactants and products are each at their lowest found, and apart, from runs that aren't among those timed here. Atoms count as bonded within 1.22 times the sum of their covalent radii plus 0.1 Å, and hollows of different stacking aren't told apart.", "search": "The learned potential PET-MAD began 18 scans and 40 guesses with the bonds half made, and refined the lowest, which it also tried at 24 other places. Another learned potential climbed from 32 copies of the lowest tops. DFT tried 3 of the lowest paths, and a lower one may exist. Moves between sites and conformers are taken to be faster than the step. One calculator jumped between all these structures, which is the likely cause of any warning on its trajectory's energy.", "known_errors": ["Against 15 barriers of small molecules on Ru, Rh, Ir and NiAl, derived from measurements (three are those of functionals that match molecular beams, one of them RPBE), the mean absolute error was 0.41 eV (46% of the mean size) in rev-vdW-DF2, 0.50 (55%) in r²SCAN+rVV10, 0.35 (39%) in optB88-vdW and 0.16 (18%) in RPBE. On average rev-vdW-DF2 put the 7 from the gas 0.56 eV (77%) too low, the 5 splittings on the surface 0.29 eV (31%) too low and the 3 recombinations 0.28 eV (22%) too high. In rev-vdW-DF2, 29 differences between them of over 0.2 eV (0.87 on average) were 58% off, and 86% had the right sign. So rev-vdW-DF2 missed our pass mark (0.2 eV and 25%, with differences under 50% off and 85% right in sign). RPBE met it. Trends between faces are barely tested. No measured case had a halogen, a precursor or a large ligand, or was on Mo or a silicide.", "A random 162 steps were searched again on PET-MAD alone, about three times as hard and from another seed. In rev-vdW-DF2 its top was over 0.1 eV lower (about 14% of a typical barrier) in 24, and that much higher in 11. Only 10 of the lower ones were converged saddles that lead to the products, and those were at most 0.5 eV lower.", "As a test of the program alone, VASP made r²SCAN+rVV10 single points on the same structures for 1099 steps of smaller fragments without spin. Its barriers differed from our DFT code's by a mean 0.004 eV (0.6% of their mean size), and by at most 0.03."], "outcome": "The top is a saddle that was converged on DFT's forces, with a negative curvature along its mode. DFT relaxations from its two sides gave the structures before and after it. Those could stop at 0.05 eV/Å, so either may be a shelf and no true minimum.", "top_above_the_reactants_eV": {"rev-vdW-DF2": 1.11, "r²SCAN+rVV10": 1.2, "optB88-vdW": 1.14, "RPBE": 1.41, "range": "0.30 eV, 25% of their mean size (0.09 eV without RPBE)"}, "reaction_energy_eV": {"rev-vdW-DF2": -0.03, "r²SCAN+rVV10": -0.15, "optB88-vdW": 0.0, "RPBE": 0.35, "range": "0.50 eV, 377% of their mean size (0.15 eV without RPBE)", "signs": "differ, but only by RPBE's"}, "rates": {"about": "By transition-state theory, at kT/h over the highest in free energy of the top and the two sides, with no tunnelling, diffusion or count of equivalent paths. Where two fragments meet, a constant is per site, and is to be multiplied by both coverages. The adsorbate's atoms vibrate harmonically on a rigid slab, with imaginary modes and those under 50 cm⁻¹ raised to that, which understates the entropy of what is loosely bound.", "°C": [200, 300, 400], "forward": {"rev-vdW-DF2_zero_point_change_to_the_top_eV": -0.14, "rev-vdW-DF2_prefactor_over_the_top_at_300_°C_per_s": "3.2e+11", "log10_rate_constant_per_s": {"rev-vdW-DF2": [1.1, 3.0, 4.3], "r²SCAN+rVV10": [0.2, 2.2, 3.6], "optB88-vdW": [0.9, 2.8, 4.1], "RPBE": [-2.0, 0.4, 2.1], "range": [3.1, 2.6, 2.2], "range_without_RPBE": [0.9, 0.8, 0.7]}}, "backward": {"rev-vdW-DF2_zero_point_change_to_the_top_eV": -0.07, "rev-vdW-DF2_prefactor_over_the_top_at_300_°C_per_s": "1.9e+13", "log10_rate_constant_per_s": {"rev-vdW-DF2": [1.7, 3.8, 5.3], "r²SCAN+rVV10": [-0.5, 2.0, 3.7], "optB88-vdW": [1.8, 3.9, 5.3], "RPBE": [2.7, 4.6, 5.9], "range": [3.2, 2.6, 2.2], "range_without_RPBE": [2.3, 1.9, 1.6]}}}, "in_rev-vdW-DF2": {"apart": {"CH3C(CH3)N*": "N to 1 Si", "CH3C(CH2)N*": "C to 1 Si; N to 1 Ni and 1 Si", "H*": "H to 1 Si"}, "along_the_path": {"before": {"eV_against_the_top_on_the_structures_mesh": -0.92, "parting_C1–H2_Å": 1.1, "bonded": "N to 1 Ni and 1 Si"}, "top": {"eV_against_the_top_on_the_structures_mesh": 0.0, "parting_C1–H2_Å": 1.69, "bonded": "H to 1 Si; N to 1 Ni and 1 Si"}, "after": {"eV_against_the_top_on_the_structures_mesh": -1.28, "parting_C1–H2_Å": 3.4, "bonded": "C to 1 Si; H to 1 Si; N to 1 Ni and 1 Si"}}, "at_the_top": {"bonds_to_the_slab_Å": {"H2–Si(s)": [1.62], "N10–Si(s)": [1.71], "N10–Ni(s)": [2.12]}, "own_bonds_Å": {"C1–C5": 1.39, "C5–C6": 1.51, "C5–N10": 1.34}, "bader_charge_e": -1.35, "bader_charges_e": {"C1": -0.08, "C5": 0.52, "C6": 0.02, "N10": -1.56}, "work_function_eV": {"clean": 4.74, "with_it": 4.39}, "d_band_centre_of_the_bonded_atoms_when_clean_eV": -2.67, "largest_move_of_a_slab_atom_Å": 0.09, "wavenumbers_cm-1": "678i 68 101 129 167 180 274 350 469 529 601 695 777 872 970 983 1015 1067 1166 1313 1348 1399 1418 1432 1500 2933 2984 3034 3038 3135", "structure_Å": "C1 0.00 0.00 2.80; H2 0.20 1.20 1.62; H3 0.02 0.49 3.77; H4 -0.98 -0.16 2.35; C5 1.08 -0.77 2.38; C6 2.35 -0.82 3.20; H7 2.25 -0.27 4.14; H8 3.20 -0.41 2.62; H9 2.61 -1.87 3.43; N10 1.07 -1.40 1.20; Si(s) 0.24 1.50 0.03; Ni(s) 0.22 -0.78 -0.65; Si(s) 2.21 -1.96 0.06"}}, "run_times": ["a search for a fragment's poses with the learned potential PET-MAD (118 atoms): 1,079 s on 16 vCPUs (Intel Xeon).", "a search for a step's saddles with the learned potential PET-MAD (118 atoms): 2,292 s on 16 vCPUs (AMD EPYC).", "rev-vdW-DF2 search for a saddle and its ends in our DFT code, with the learned potential PET-MAD choosing the steps (118 atoms): 1,588 s on 16 vCPUs (AMD EPYC).", "rev-vdW-DF2 relaxation of a slab in our DFT code (108 atoms): 33 s on 16 vCPUs (AMD EPYC).", "rev-vdW-DF2 single point on a slab in our DFT code, with a search for lower electronic states, 3 runs (108 to 118 atoms): 26 to 349 s each on 16 vCPUs (AMD EPYC).", "r²SCAN+rVV10 single point on a slab in our DFT code, with a search for lower electronic states, 2 runs (108 to 118 atoms): 154 to 240 s each on 16 vCPUs (AMD EPYC).", "optB88-vdW single point on a slab in our DFT code, with a search for lower electronic states, 2 runs (108 to 118 atoms): 47 to 68 s each on 16 vCPUs (AMD EPYC).", "RPBE single point on a slab in our DFT code, with a search for lower electronic states, 2 runs (108 to 118 atoms): 34 to 56 s each on 16 vCPUs (AMD EPYC).", "searches for saddles and their ends with a learned potential, and not DFT (118 atoms): 28 s on one shared H100.", "rev-vdW-DF2 force constants of an adsorbate by finite differences in our DFT code, 2 runs (118 atoms): 682 to 2,556 s each on 16 vCPUs (AMD EPYC, Intel Xeon)."]}